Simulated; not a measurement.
{"formula": "TiNF", "space_group": "P4/nmm", "property": "electric field gradients and quadrupole couplings", "method": {"name": "r²SCAN", "program": "our DFT code", "known_error": "In our tests on 74 crystals, 83 quadrupole couplings of various elements lay typically 10% from the measured ones, and within 25% four times in five, though small ones can be far off."}, "notes": ["The gradients are for atoms at rest. Vzz is the tensor's principal value of largest size. A coupling is the size of eQVzz/h, for the isotope's tabulated quadrupole moment Q (Stone, IAEA, INDC(NDS)-0833, 2021)."], "caution": "The crystal's structure or ground state is in some doubt; see the notes after the results.", "values": {"sites": {"Ti": {"Vzz_1e21_V_per_m2": 3.03, "asymmetry": 0.0, "isotope": "49Ti", "quadrupole_coupling_size_MHz": 18.1, "highest_NQR_line_MHz": 3.88}, "N": {"Vzz_1e21_V_per_m2": -1.7, "asymmetry": 0.0, "Vzz_axis": "along c", "isotope": "14N", "quadrupole_coupling_size_MHz": 0.839, "highest_NQR_line_MHz": 0.629}, "F": {"Vzz_1e21_V_per_m2": 5.63, "asymmetry": 0.0}}}, "structure": {"origin_choice": 2, "cell": {"a": 3.772, "c": 4.925}, "sites": [["Ti", "2c", 0.25, 0.25, 0.1364], ["N", "2a", 0.75, 0.25, 0], ["F", "2c", 0.25, 0.25, 0.4988]], "relaxed_in": "r²SCAN", "starting_structure": "a guess, made by putting other elements into another crystal's structure, and relaxing or resizing it with learned potentials"}, "ground_state": {"method": "r²SCAN", "program": "our DFT code", "energy_above_hull_meV_per_atom": 31, "magnetic_order": "none"}, "notes_on_the_results": {"notes": ["By Löwdin's projections, N's p orbital along the axis of Vzz holds 1.52 electrons, and the two across it 1.37 each on average. These counts move charge from anions to cations, so they compare only between sites with like neighbours, and to about 0.03 electron. In our tests an imbalance of under 0.2 electron followed the gradient poorly.", "The remaining notes are on the crystal's structure and ground state.", "The crystal's relaxation began in space group P2_1/c with 12 atoms in the primitive cell, and ended within 0.03 Å of the higher symmetry of space group P4/nmm.", "Only estimates put some other structures of this formula higher, so one may still be lower. They rest partly on a stored DFT result in VASP's r²SCAN, shifted by a fit to the scale of our DFT code's r²SCAN, and partly on a structure that a learned potential relaxed, and DFT didn't.", "At its size, the gap in r²SCAN is typically 20 to 40% too narrow, by our tests, and can be under half the real one."]}, "run_times": {"this_property": ["Our DFT code, r²SCAN single point with electric field gradients (6 atoms, 490 k-points): 12 s on 4 vCPUs (Intel Xeon).", "Our DFT code, r²SCAN single point (6 atoms, 490 k-points): 4 s on 4 vCPUs (AMD EPYC).", "Together these used 64 vCPU-seconds."]}}